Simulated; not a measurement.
{"formula": "K3Y2RhO6", "space_group": "C2/m", "property": "band gap", "method": {"name": "HSE06, without phonons or spin–orbit coupling, but for the values that name the coupling", "program": "dft", "known_error": "In our tests on 13 compounds of Ru, Rh or Os without moments, to which it gave under 2.3 eV, HSE06's gap was always wider than the measured one, by 0.35 eV on average."}, "notes": ["If this gap lies between the filled and the empty d levels of Rh, excitations within that shell can absorb light far below it.", "HSE06's band edges were sought on its k-mesh, at points where the ground state's bands lie at or near their edges, and where its own levels pointed to a narrower gap. So a place that symmetry doesn't fix is usually taken from those bands, and is only rough.", "Coordinates of k are in the reciprocal axes of the conventional cell."], "values": {"band_gap_eV": 3.76, "gap_type": "indirect", "valence_top_at": "zone-boundary point k = (0, 1, 0)", "conduction_bottom_at": "near k = (0.54, 0, −0.46)", "least_direct_gap_eV": 3.81, "least_direct_gap_at": "near k = (0.47, 0.03, −0.56)", "band_gap_with_spin_orbit_eV": 3.72}, "structure": {"cell": {"a": 5.771, "b": 9.985, "c": 6.436, "beta": 107.24}, "sites": [["K", "2a", 0, 0, 0], ["K", "4g", 0, 0.3386, 0], ["Y", "4h", 0, 0.167, 0.5], ["Rh", "2d", 0, 0.5, 0.5], ["O", "4i", 0.2439, 0, 0.6856], ["O", "8j", 0.2208, 0.3413, 0.6869]], "relaxed_in": "r²SCAN", "starting_structure": "a calculated one from the Alexandria database"}, "ground_state": {"method": "r²SCAN", "program": "dft", "energy_above_hull_meV_per_atom": 60, "band_gap_eV": 2.22, "magnetic_order": "none"}, "notes_on_the_results": {"notes": ["The gap with spin–orbit coupling is HSE06's, less the 0.04 eV that the coupling takes from the gap in r²SCAN on this structure."]}, "run_times": {"this_property": ["HSE06 single point with band energies (12 atoms, 63 k-points, bands at 12 k-points): 32 s on 16 vCPUs (Intel Xeon).", "r²SCAN+SOC single point with band energies (12 atoms, 60 k-points, with a search for the band edges over many further k-points): 21 s on 16 vCPUs (Intel Xeon).", "Together these used 14 vCPU-minutes.", "Of these, the runs added for a study of the band edges with spin–orbit coupling (methods run: r²SCAN+SOC) used 5.6 vCPU-minutes.", "A calculation may also rest on runs that weren't added for it."]}}